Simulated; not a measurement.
{"formula": "Sc5Ru6Si", "space_group": "Immm", "property": "Bader charges", "method": {"name": "r²SCAN, with Bader's analysis of the density", "program": "our DFT code", "known_error": "In our tests on over 100 crystals, our DFT code's and VASP's mean charges of an element differed by 0.01 e in the median, and by about 0.3 e at most, in perchlorates, where our DFT code's match a calculation with all the electrons."}, "notes": ["Sites are numbered by element in the order of the structure's list, and are given only where an element's atoms differ by 0.05 e or more.", "A Bader charge is not an oxidation state: in a salt it's usually smaller, and in an alloy it also counts how the atoms share the space.", "Our own script averages the atoms' charges, and gives any maximum of the density on a bond between two like atoms of a non-metal or metalloid to those atoms.", "Electrons between the atoms, as in an electride, count as an atom's unless the density has a maximum there."], "structure": {"cell": {"a": 4.437, "b": 6.314, "c": 13.298}, "sites": [["Sc", "2a", 0, 0, 0], ["Sc", "4i", 0, 0, 0.3375], ["Sc", "4j", 0.5, 0, 0.1675], ["Ru", "4h", 0, 0.2366, 0.5], ["Ru", "8l", 0, 0.2573, 0.16], ["Si", "2d", 0.5, 0, 0.5]], "relaxed_in": "r²SCAN", "starting_structure": "a calculated one from the Alexandria database"}, "values": {"mean_charges_e": {"Sc": 1.48, "Ru": -1.25, "Si": 0.11}, "charges_of_unlike_sites_e": {"Ru1": -1.12, "Ru2": -1.32}, "mean_basin_volumes_Å3": {"Sc": 9.7, "Ru": 20.7, "Si": 13.5}}, "ground_state": {"method": "r²SCAN", "program": "our DFT code", "energy_above_hull_meV_per_atom": 19, "magnetic_order": "none"}, "run_times": {"this_property": ["Our DFT code, r²SCAN single point with Bader charges (12 atoms, 480 k-points): 52 s on 4 vCPUs (AMD EPYC)."]}}